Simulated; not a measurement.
{"formula": "Hf5MoZn4", "space_group": "P4/mmm", "property": "electric field gradients and quadrupole couplings", "method": {"name": "r²SCAN", "program": "dft", "known_error": "In our tests on 74 crystals, 83 quadrupole couplings of various elements lay typically 10% from the measured ones, and within 25% four times in five, though small ones can be far off."}, "notes": ["The gradients are for atoms at rest. Vzz is the tensor's principal value of largest size. A coupling is the size of eQVzz/h, for the isotope's tabulated quadrupole moment Q (Stone, IAEA, INDC(NDS)-0833, 2021). A site's number counts its element's sites in the structure's order.", "Spin–orbit coupling is left out, which can move the gradients at and beside Hf. In our tests it moved some heavy elements' by next to nothing, and Bi's in Bi₂Se₃ by over half."], "caution": "Some of these results are doubtful; see the notes after them.", "values": {"sites": {"Hf1": {"Vzz_1e21_V_per_m2": -0.68, "asymmetry": 0.0, "isotope": "177Hf", "quadrupole_coupling_size_MHz": 55.6, "highest_NQR_line_MHz": 11.9}, "Hf2": {"Vzz_1e21_V_per_m2": 0.62, "asymmetry": 0.0, "isotope": "177Hf", "quadrupole_coupling_size_MHz": 50.4, "highest_NQR_line_MHz": 10.8}, "Hf3": {"Vzz_1e21_V_per_m2": null}, "Mo": {"Vzz_1e21_V_per_m2": 11.2, "asymmetry": 0.0, "isotope": "95Mo", "quadrupole_coupling_size_MHz": 5.95, "highest_NQR_line_MHz": 1.78}, "Zn1": {"Vzz_1e21_V_per_m2": -0.08, "asymmetry": 0.0, "Vzz_axis": "along c", "isotope": "67Zn", "quadrupole_coupling_size_MHz": 0.236, "highest_NQR_line_MHz": 0.071}, "Zn2": {"Vzz_1e21_V_per_m2": -0.12, "asymmetry": 0.0, "Vzz_axis": "along c", "isotope": "67Zn", "quadrupole_coupling_size_MHz": 0.348, "highest_NQR_line_MHz": 0.104}}}, "structure": {"cell": {"a": 3.328, "c": 16.168}, "sites": [["Hf", "1a", 0, 0, 0], ["Hf", "2g", 0, 0, 0.2], ["Hf", "2g", 0, 0, 0.4035], ["Mo", "1d", 0.5, 0.5, 0.5], ["Zn", "2h", 0.5, 0.5, 0.0992], ["Zn", "2h", 0.5, 0.5, 0.2995]], "relaxed_in": "r²SCAN", "starting_structure": "a calculated one from the Alexandria database"}, "ground_state": {"method": "r²SCAN", "program": "dft", "energy_above_hull_meV_per_atom": 14, "magnetic_order": "none"}, "notes_on_the_results": {"notes": ["In 10²¹ V/m², Vzz comes out as +0.37 (asymmetry 0.00) at Hf3. That isn't given as a value, since it changes much with the k-points.", "At Zn1, a coarser mesh of k-points changes the gradient by 16%.", "At Zn2, a coarser mesh of k-points changes the gradient by 12%.", "At Hf1, Hf2 and Mo, a coarser mesh of k-points may change the gradient by up to a quarter, or by 0.04 × 10²¹ V/m² where it is small."]}, "run_times": {"this_property": ["r²SCAN single point with electric field gradients (10 atoms, 2,312 k-points): 25 s on 16 vCPUs (AMD EPYC).", "r²SCAN single point with electric field gradients (10 atoms, 1,024 k-points): 47 s on 4 vCPUs (AMD EPYC).", "Together these used 9.8 vCPU-minutes."]}}